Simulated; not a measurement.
{"formula": "MgGa", "space_group": "Pmma", "property": "orbital make-up of the electronic states", "method": {"name": "r²SCAN, with Löwdin's projections of the states", "program": "our DFT code", "known_error": "In our tests on 61 crystals, our DFT code and VASP agreed within 0.05 eV on a centre and 1 point on a share nine times in ten, but another choice of orbitals often changes a share by 10 to 60% of itself, and typically moves a centre by 0.1 eV, or by 0.3 for an early metal's d and 0.7 for a metal's p."}, "notes": ["Our DFT code projects the states on free atoms' orbitals, made orthogonal by Löwdin's method, and our own script averages over energy, so counts and shares are approximate.", "A shell's centre is the mean energy of the middle 80% of its filled states, over all its element's atoms, and its marks are the means around their 10% and 90% points. Its count includes its share of the bonds, so a formally empty shell has one too.", "Energies are from the Fermi level, and states are counted down to −17 eV. A shell may have gaps between its marks, so its centre is a mean and needn't be a level. Weight in a distant band can pull a mark far out, and the centre too.", "Densities of states are of both spins, and are converged to about 5%, except beside narrow peaks and in dips. Those at the Fermi level are averaged over about 0.1 eV, so beside a steep edge they take in its tail.", "The rest of the states lies in shells that aren't named, such as most elements' outer s, or in no orbital, as between the atoms. Most metals' empty p shells aren't projected on, so their neighbours' counts and shares take in part of that weight."], "caution": "The crystal's structure or ground state is in some doubt; see the notes after the results.", "values": {"filled_shells": {"Ga 4s": {"electrons_per_atom": 1.5, "centre_eV": -5.98, "lower_mark_eV": -9.1, "upper_mark_eV": -1.4}, "Ga 4p": {"electrons_per_atom": 2.8, "centre_eV": -3.13, "lower_mark_eV": -7.3, "upper_mark_eV": -0.6}}, "states_at_the_fermi_level_per_eV_per_atom": 0.29, "mean_states_per_eV_per_atom_in_ranges_from_the_fermi_level": {"−1.5 to 0 eV": 0.33, "−0.3 to 0 eV": 0.32, "0 to 0.3 eV": 0.28, "0 to 1.5 eV": 0.34}, "shares_at_the_fermi_level_percent": {"Ga 4p": 65, "Ga 4s": 17, "the rest": 17}, "states_at_the_fermi_level_per_eV_per_atom_of_its_element": {"Ga 4s": 0.1, "Ga 4p": 0.38}}, "structure": {"cell": {"a": 4.896, "b": 3.069, "c": 4.945}, "sites": [["Mg", "2e", 0.25, 0, 0.197], ["Ga", "2f", 0.25, 0.5, 0.6906]], "relaxed_in": "r²SCAN", "starting_structure": "a calculated one from the Materials Project"}, "ground_state": {"method": "r²SCAN", "program": "our DFT code", "energy_above_hull_meV_per_atom": 58, "magnetic_order": "none"}, "notes_on_the_results": {"notes": ["Within 1.5 eV of the Fermi level the density of states, per eV and atom and averaged over about 0.1 eV, is highest (0.41) at the upper end of that range. Within 1.5 eV of the Fermi level it is lowest (0.27) at +0.10 eV.", "The remaining notes are on the crystal's structure and ground state.", "The crystal lies 58 meV per atom above another structure of this formula, one built by analogy with a form of CaGa, in space group Cmcm.", "Another structure of this formula, one from the Materials Project in space group I4_1/a, lies 50 meV per atom below the crystal."]}, "run_times": {"this_property": ["Our DFT code, r²SCAN single point with density of states (4 atoms, 588 k-points, 3,822-point k-mesh for the density of states): 38 s on 4 vCPUs (Intel Xeon)."]}}